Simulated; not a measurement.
{"formula": "Rb2PdC2", "space_group": "P-3m1", "property": "refractive index and optical absorption", "method": {"name": "r²SCAN by independent particles, moved to HSE06's gap, without excitons, local fields, phonons or spin–orbit coupling", "program": "dft", "known_error": "In our tests on 54 crystals with direct gaps over 1.2 eV, it missed the refractive index measured below the gap by 3% on average, while Abbe numbers were about a quarter too high, and absorption near the edge was often only half the measured."}, "notes": ["The onsets share the error of HSE06's gap. In our tests on nine compounds of Pd, Pt or Ir without moments, none an oxide, fluoride or chloride, HSE06 missed the measured gap by 0.3 eV on average, either way.", "The remaining notes are on the crystal's structure and ground state.", "In an intermetallic compound, boride, carbide or silicide of a transition metal, the gap in r²SCAN can be too wide as well as too narrow."], "caution": "Some of these results are doubtful; see the notes after them.", "structure": {"cell": {"a": 5.386, "c": 5.267}, "sites": [["Rb", "2d", "1/3", "2/3", 0.2834], ["Pd", "1a", 0, 0, 0], ["C", "2c", 0, 0, 0.3801]], "relaxed_in": "r²SCAN", "starting_structure": "a measured one from the Crystallography Open Database"}, "values": {"refractive_index_at_long_wavelengths": 2.17, "electronic_permittivity": 4.7, "refractive_index_at_589_nm": 2.53, "refractive_index_at_589_nm_by_polarisation": {"across c": 2.06, "along c": 3.28}, "birefringence_at_long_wavelengths": 0.677, "birefringence_at_589_nm": 1.223, "abbe_number": null, "onset_of_direct_absorption_at_1_per_μm_eV": 2.42, "onset_above_band_gap_eV": 0.0, "onset_of_direct_absorption_at_10_per_μm_eV": 2.49, "direct_absorption_at_589_nm_per_μm": 0, "efficiency_of_an_ideal_solar_cell_0.5_μm_thick_by_direct_absorption_percent": 14.2}, "measured": ["The measured optical gap is 2.77 eV, at the absorption edge's inflection point, at an unstated temperature, by diffuse reflectance, on a powder, taken here to be of the form with space group P-3m1 (Billetter, thesis, 2010).", "A measured optical gap includes the effect of vibrations, which usually narrow it, by as much as 1 eV in the widest gaps. The exciton's binding lowers it too, and only some calculations include that. It can lie above a calculated one where the gap is indirect or forbidden, or where it is read from a Tauc plot, which depends on the kind of transition that is assumed."], "ground_state": {"method": "r²SCAN", "program": "dft", "energy_above_hull_meV_per_atom": 0, "magnetic_order": "none"}, "notes_on_the_results": {"notes": ["Every transition is moved up by 0.69 eV, which makes the least direct gap 2.42 eV, as in HSE06. That is also its band gap.", "The transition across r²SCAN's least direct gap, at L, is allowed: its Kane energy 2|p|²/m is 2.37 eV, as a mean over polarisations (0.11 across c and 6.9 along c). That is summed over the 2 transitions within about 0.03 eV of the lowest.", "Some polarisation reaches 1 per μm at 2.42 eV, and at 2.70 eV all of them do, a spread of 0.29 eV. By axis, it is first reached at 2.70 eV across c and 2.42 eV along c.", "Up to 9 eV, the mean ε₂, smoothed, has 5 peaks, of which the lowest in energy and the most prominent are 5.0 at 2.8 eV, 7.5 at 3.8 eV, 2.1 at 6.7 eV and 2.3 at 8.1 eV.", "The mean index rises by 0.6274 from 656 to 486 nm, for an Abbe number of 2.4, which doesn't count, since the crystal absorbs at or near those wavelengths.", "Sunlight (AM1.5G) offers 7.3 mA/cm² above the band gap of 2.42 eV, of which a film 500 nm thick on a mirror, with no reflection at its front, absorbs 7.3. With only the radiative loss of a perfect absorber with that gap, a film's efficiency would be 14.2%.", "Spin–orbit coupling, which is left out, narrows the band gap by 0.08 eV, and may move the onsets by as much."]}, "run_times": {"this_property": ["HSE06 single point with band energies (5 atoms, 5×5×5 k-mesh, bands at 7 k-points): 14 s on 16 vCPUs (AMD EPYC).", "r²SCAN single point with independent-particle optics, 2 runs (5 atoms, 144 k-points): 5 s (1 k-point for the optics, 15 empty bands) and 81 s (30 empty bands) on 4 vCPUs (AMD EPYC).", "Together these used 9.5 vCPU-minutes."]}}